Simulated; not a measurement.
{"formula": "Pt5GaP", "space_group": "P4/mmm", "property": "surface energy and work function", "of": {"face": "(1 0 1)", "terminations": ["Pt, with Pt at 0.27 Å and GaP at 0.99 Å beneath it as cut", "Pt, with Pt at 0.71 Å and Pt at 0.99 Å beneath it as cut"]}, "method": {"name": "r²SCAN on a slab", "program": "dft", "known_error": "In our r²SCAN tests, work functions were 0.2 eV too low on average and up to 0.7 (37 faces of 16 crystals), and five elements' mean surface energies within 21% of measurement; compounds' are untested."}, "notes": ["The surface stress is rough: in our test on one face of a metal, it went from 0.8 to 1.9 N/m with the mesh and the thickness.", "The cut breaks 29.0 Pt–Pt (2.77 to 2.89 Å), 12.9 Pt–Ga (2.77 to 2.80 Å) and 6.5 Pt–P (2.43 Å) bonds per nm², for the two new faces together.", "The slab's two sides differ, so its energy and stress are their means, and any pair of numbers is in the order of the terminations.", "The slab is bare and stoichiometric. A learned potential (PET-OMat) chose its cut and starting positions, from which r²SCAN relaxed it, with its middle held. A reconstruction may have been missed, and no other thickness was tried.", "The values leave out spin–orbit coupling."], "values": {"mean_surface_energy_J_per_m2": 1.72, "work_function_eV": [4.95, 4.97], "mean_tensile_surface_stress_averaged_over_directions_N_per_m": 1.5, "outer_atoms_move_out_from_slab_middle_A": [{"Pt": -0.29}, {"Pt": -0.3}]}, "structure": {"cell": {"a": 3.913, "c": 6.888}, "sites": [["Pt", "1a", 0, 0, 0], ["Pt", "4i", 0, 0.5, 0.2903], ["Ga", "1c", 0.5, 0.5, 0], ["P", "1b", 0, 0, 0.5]], "relaxed_in": "r²SCAN", "starting_structure": "a calculated one from the Materials Project", "slab": {"atoms": 28, "thickness_A": 13.6, "surface_cell": {"a": 3.91, "b": 7.92, "gamma": 90.0}}}, "ground_state": {"method": "r²SCAN", "program": "dft", "energy_above_hull_meV_per_atom": 0, "magnetic_order": "none"}, "notes_on_the_results": {"notes": ["Another cut of this face gives 1.67 J/m²."]}, "run_times": {"this_property": ["The learned potential PET-OMat, first guess at the structure, which DFT may not use (7 atoms): 11 s on 4 vCPUs (Intel Xeon).", "The learned potential PET-OMat, screening and relaxations of candidate slabs, 3 runs (at most 112 atoms): from 48 s (1 face) to 3.8 min (13 faces) on 16 vCPUs, summing to 5.7 min.", "r²SCAN relaxation in a fixed cell, 5 runs (cell with vacuum): from 31 s (28 atoms, 49 k-points, 4 steps) to 85 s (56 atoms, 30 k-points, 7 steps) on 16 vCPUs, summing to 4.9 min.", "r²SCAN single point, 8 runs: from 13 s (14 atoms, 10×10×10 k-mesh) to 1.9 min (56 atoms, 56 k-points, cell with vacuum) on 16 vCPUs, summing to 6.4 min.", "r²SCAN single point, 2 runs (7 atoms): 37 s (1,904 k-points) and 58 s (1,960 k-points) on 4 vCPUs (AMD EPYC).", "Together these used 4.7 vCPU-hours.", "These runs were for 5 cuts of its faces together."]}}